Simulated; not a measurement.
{"series": "Ions by the loss of OH from HfCpₙ(OH)2, in the gas", "what_changes": "the number of Cp ligands, n", "about": "These values are gathered from the members' own records, and the series may have further members that aren't given here. A pair of members is compared in the methods that have both. The methods disagree on it if two put it in opposite orders, each by more than any stated margin, and it's otherwise too close to tell if one is within that margin. Signs are counted likewise. A percentage is null where the mean size is within the margin. Agreement between methods doesn't show that they're right.", "quantities": [{"quantity": "the threshold at 0 K of dissociative attachment, with the electron on what is lost, in eV", "methods_and_checks": ["A threshold is the least energy that an electron has to bring for the parts at rest, with no barrier or resonance calculated, and a negative one means that the step gives out energy. Single points in PySCF, in a triple-zeta basis with diffuse functions (quadruple zeta for CCSD(T)), on ωB97X-D3(BJ) structures, with a shared spin–orbit shift and, unless the value is vertical, zero-point energy. A member may never have been made. Each ion has the lowest form that any start reached. Other isomers weren't searched for, and may lie lower. Thresholds of attachment aren't checked against measurements."], "members": [{"member": "e⁻ + Hf(OH)2 → Hf(OH) + OH⁻", "ωB97M-V": 3.9, "PBE0-D3(BJ)": 3.88, "r²SCAN-D4": 3.75, "B2GP-PLYP-D3(BJ)": 3.94, "CCSD(T)": 3.89}, {"member": "e⁻ + HfCp(OH)2 → HfCp(OH) + OH⁻", "note": "In ωB97M-V, HfCp(OH) is a mixture of spins (⟨S²⟩ is 0.31, against 0.00 for a pure singlet), and no energy is corrected for that.", "ωB97M-V": 3.74, "PBE0-D3(BJ)": 3.87, "r²SCAN-D4": 3.98, "B2GP-PLYP-D3(BJ)": 3.85, "CCSD(T)": 3.74}, {"member": "e⁻ + HfCp2(OH)2 → HfCp2(OH) + OH⁻", "ωB97M-V": 3.15, "PBE0-D3(BJ)": 3.08, "r²SCAN-D4": 3.12, "B2GP-PLYP-D3(BJ)": 3.13}], "agreement": {"margin": 0.05, "all methods": {"on_each_member's_sign": {"agree": 3, "disagree": 0}, "on_each_pair's_order": {"agree": 2, "disagree": 1}}, "PBE0-D3(BJ) against ωB97M-V": {"on_each_member's_sign": {"agree": 3, "disagree": 0}, "on_each_pair's_order": {"agree": 2, "disagree": 0, "too_close_to_tell": 1}, "mean_difference": 0.0133, "mean_absolute_difference_as_percent_of_the_mean_size": 2.0, "mean_absolute_difference_in_changes_between_members_as_percent_of_their_mean_size": 26.7}, "r²SCAN-D4 against ωB97M-V": {"on_each_member's_sign": {"agree": 3, "disagree": 0}, "on_each_pair's_order": {"agree": 2, "disagree": 1}, "mean_difference": 0.02, "mean_absolute_difference_as_percent_of_the_mean_size": 3.9, "mean_absolute_difference_in_changes_between_members_as_percent_of_their_mean_size": 52.0}, "B2GP-PLYP-D3(BJ) against ωB97M-V": {"on_each_member's_sign": {"agree": 3, "disagree": 0}, "on_each_pair's_order": {"agree": 3, "disagree": 0}, "mean_difference": 0.0433, "mean_absolute_difference_as_percent_of_the_mean_size": 1.6, "mean_absolute_difference_in_changes_between_members_as_percent_of_their_mean_size": 17.3}, "CCSD(T) against ωB97M-V": {"on_each_member's_sign": {"agree": 2, "disagree": 0}, "on_each_pair's_order": {"agree": 1, "disagree": 0}, "mean_difference": -0.005, "mean_absolute_difference_as_percent_of_the_mean_size": 0.1, "mean_absolute_difference_in_changes_between_members_as_percent_of_their_mean_size": 6.2}}}, {"quantity": "the threshold at 0 K of dissociative ionisation, in eV", "methods_and_checks": ["A threshold is the least energy that an electron has to bring for the parts at rest, with no barrier or resonance calculated, and a negative one means that the step gives out energy. Single points in PySCF, in a triple-zeta basis with diffuse functions (quadruple zeta for CCSD(T)), on ωB97X-D3(BJ) structures, with a shared spin–orbit shift and, unless the value is vertical, zero-point energy. A member may never have been made. Each ion has the lowest form that any start reached. Other isomers weren't searched for, and may lie lower. The check that follows covers only the members that are marked as within it. On 16 measured thresholds of dissociative ionisation (of halomethanes, three hydrides and three carbonyls), ωB97M-V is off by a mean of 0.25 eV (2.1%), which passes the limit of 3% that was set beforehand, as do its trends."], "members": [{"member": "e⁻ + Hf(OH)2 → Hf(OH)⁺ + OH + 2 e⁻", "note": "In ωB97M-V, Hf(OH)⁺ is a mixture of spins (⟨S²⟩ is 0.22, against 0.00 for a pure singlet), and no energy is corrected for that.", "ωB97M-V": 12.03, "PBE0-D3(BJ)": 11.88, "r²SCAN-D4": 11.74, "B2GP-PLYP-D3(BJ)": 12.12, "CCSD(T)": 12.17}, {"member": "e⁻ + HfCp(OH)2 → HfCp(OH)⁺ + OH + 2 e⁻", "ωB97M-V": 11.54, "PBE0-D3(BJ)": 11.39, "r²SCAN-D4": 11.54, "B2GP-PLYP-D3(BJ)": 11.57, "CCSD(T)": 11.63}, {"member": "e⁻ + HfCp2(OH)2 → HfCp2(OH)⁺ + OH + 2 e⁻", "ωB97M-V": 10.31, "PBE0-D3(BJ)": 10.16, "r²SCAN-D4": 10.34, "B2GP-PLYP-D3(BJ)": 10.33}], "agreement": {"margin": 0.05, "all methods": {"on_each_member's_sign": {"agree": 3, "disagree": 0}, "on_each_pair's_order": {"agree": 3, "disagree": 0}}, "PBE0-D3(BJ) against ωB97M-V": {"on_each_member's_sign": {"agree": 3, "disagree": 0}, "on_each_pair's_order": {"agree": 3, "disagree": 0}, "mean_difference": -0.15, "mean_absolute_difference_as_percent_of_the_mean_size": 1.3, "mean_absolute_difference_in_changes_between_members_as_percent_of_their_mean_size": 0.0}, "r²SCAN-D4 against ωB97M-V": {"on_each_member's_sign": {"agree": 3, "disagree": 0}, "on_each_pair's_order": {"agree": 3, "disagree": 0}, "mean_difference": -0.0867, "mean_absolute_difference_as_percent_of_the_mean_size": 0.9, "mean_absolute_difference_in_changes_between_members_as_percent_of_their_mean_size": 18.6}, "B2GP-PLYP-D3(BJ) against ωB97M-V": {"on_each_member's_sign": {"agree": 3, "disagree": 0}, "on_each_pair's_order": {"agree": 3, "disagree": 0}, "mean_difference": 0.0467, "mean_absolute_difference_as_percent_of_the_mean_size": 0.4, "mean_absolute_difference_in_changes_between_members_as_percent_of_their_mean_size": 4.1}, "CCSD(T) against ωB97M-V": {"on_each_member's_sign": {"agree": 2, "disagree": 0}, "on_each_pair's_order": {"agree": 1, "disagree": 0}, "mean_difference": 0.115, "mean_absolute_difference_as_percent_of_the_mean_size": 1.0, "mean_absolute_difference_in_changes_between_members_as_percent_of_their_mean_size": 10.2}}}, {"quantity": "the threshold at 0 K of dissociative attachment, with the electron on what remains, in eV", "methods_and_checks": ["A threshold is the least energy that an electron has to bring for the parts at rest, with no barrier or resonance calculated, and a negative one means that the step gives out energy. Single points in PySCF, in a triple-zeta basis with diffuse functions (quadruple zeta for CCSD(T)), on ωB97X-D3(BJ) structures, with a shared spin–orbit shift and, unless the value is vertical, zero-point energy. A member may never have been made. Each ion has the lowest form that any start reached. Other isomers weren't searched for, and may lie lower. Thresholds of attachment aren't checked against measurements."], "members": [{"member": "e⁻ + Hf(OH)2 → Hf(OH)⁻ + OH", "note": "In ωB97M-V, Hf(OH)⁻ slid away from the electronic state that it started in.", "ωB97M-V": 5.77, "PBE0-D3(BJ)": 5.37, "r²SCAN-D4": 5.17, "B2GP-PLYP-D3(BJ)": 5.8, "CCSD(T)": 5.72}, {"member": "e⁻ + HfCp(OH)2 → HfCp(OH)⁻ + OH", "note": "In the reference determinant of B2GP-PLYP-D3(BJ), HfCp(OH)⁻ is a mixture of spins (⟨S²⟩ is 1.05, against 0.75 for a pure doublet), which makes B2GP-PLYP-D3(BJ) less sure.", "ωB97M-V": 5.25, "PBE0-D3(BJ)": 5.18, "r²SCAN-D4": 5.28, "B2GP-PLYP-D3(BJ)": 5.35, "CCSD(T)": 5.14}, {"member": "e⁻ + HfCp2(OH)2 → HfCp2(OH)⁻ + OH", "ωB97M-V": 4.9, "PBE0-D3(BJ)": 4.67, "r²SCAN-D4": 4.71, "B2GP-PLYP-D3(BJ)": 4.79}], "agreement": {"margin": 0.05, "all methods": {"on_each_member's_sign": {"agree": 3, "disagree": 0}, "on_each_pair's_order": {"agree": 2, "disagree": 1}}, "PBE0-D3(BJ) against ωB97M-V": {"on_each_member's_sign": {"agree": 3, "disagree": 0}, "on_each_pair's_order": {"agree": 3, "disagree": 0}, "mean_difference": -0.233, "mean_absolute_difference_as_percent_of_the_mean_size": 4.4, "mean_absolute_difference_in_changes_between_members_as_percent_of_their_mean_size": 37.9}, "r²SCAN-D4 against ωB97M-V": {"on_each_member's_sign": {"agree": 3, "disagree": 0}, "on_each_pair's_order": {"agree": 2, "disagree": 1}, "mean_difference": -0.253, "mean_absolute_difference_as_percent_of_the_mean_size": 5.2, "mean_absolute_difference_in_changes_between_members_as_percent_of_their_mean_size": 72.4}, "B2GP-PLYP-D3(BJ) against ωB97M-V": {"on_each_member's_sign": {"agree": 3, "disagree": 0}, "on_each_pair's_order": {"agree": 3, "disagree": 0}, "mean_difference": 0.00667, "mean_absolute_difference_as_percent_of_the_mean_size": 1.5, "mean_absolute_difference_in_changes_between_members_as_percent_of_their_mean_size": 24.1}, "CCSD(T) against ωB97M-V": {"on_each_member's_sign": {"agree": 2, "disagree": 0}, "on_each_pair's_order": {"agree": 1, "disagree": 0}, "mean_difference": -0.08, "mean_absolute_difference_as_percent_of_the_mean_size": 1.5, "mean_absolute_difference_in_changes_between_members_as_percent_of_their_mean_size": 11.5}}}]}